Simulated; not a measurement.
{"formula": "Sr3MnTi2O9", "space_group": "P-3m1", "property": "refractive index and optical absorption", "method": {"name": "r²SCAN+U by independent particles, moved to HSE06's gap, without excitons, local fields, phonons or spin–orbit coupling", "program": "dft", "known_error": "We have no test on magnets, and in our tests on 54 other crystals with direct gaps over 1.2 eV, it missed the refractive index measured below the gap by 3% on average."}, "notes": ["In a magnet one shift for all transitions is crude, and those within an ion's own shell, which colour many such crystals, are missing.", "The onsets share the error of HSE06's gap. In our tests on 44 magnetic insulators of 3d metals, HSE06 missed the measured gap, mostly an edge of absorption, by 0.7 eV on average, and was usually too wide.", "The remaining notes are on the crystal's structure and ground state.", "In our tests on oxides, the gap in r²SCAN with a U missed measured ones by 0.5 eV on average, and was about as often too wide as too narrow.", "r²SCAN+U can choose the wrong magnetic order, or give one to a crystal that really has none."], "caution": "Some of these results are doubtful; see the notes after them.", "values": {"refractive_index_at_long_wavelengths": 2.28, "electronic_permittivity": 5.2, "refractive_index_at_589_nm": 2.39, "birefringence_at_long_wavelengths": 0.002, "birefringence_at_589_nm": 0.003, "abbe_number": 16, "onset_of_direct_absorption_at_1_per_μm_eV": 3.83, "onset_above_band_gap_eV": 0.5, "onset_of_direct_absorption_at_10_per_μm_eV": 3.93, "direct_absorption_at_589_nm_per_μm": 0, "efficiency_of_an_ideal_solar_cell_0.5_μm_thick_by_direct_absorption_percent": 0.3}, "structure": {"cell": {"a": 5.473, "c": 6.705}, "sites": [["Sr", "1a", 0, 0, 0], ["Sr", "2d", "1/3", "2/3", 0.3359], ["Mn", "1b", 0, 0, 0.5], ["Ti", "2d", "1/3", "2/3", 0.8301], ["O", "3e", 0.5, 0, 0], ["O", "6i", 0.1639, 0.8361, 0.6634]], "relaxed_in": "r²SCAN+U (U = 1.7 eV on Mn and 1.4 eV on Ti)", "starting_structure": "a calculated one from the Alexandria database"}, "ground_state": {"method": "r²SCAN+U", "program": "dft", "energy_above_hull_meV_per_atom": 0, "magnetic_order": "antiferromagnetic"}, "notes_on_the_results": {"notes": ["Every transition is moved up by 1.11 eV, which makes the least direct gap 3.44 eV, as in HSE06. The band gap in HSE06 is 3.34 eV, and without phonons nothing is absorbed between the two.", "The transition across r²SCAN+U's least direct gap is forbidden or nearly so: its Kane energy 2|p|²/m is under 0.01 eV. The first transition at that point whose mean Kane energy is 1 eV or more lies 0.87 eV higher.", "Direct absorption that is under 1 per μm, but can still matter in a thick piece, begins at the least direct gap of 3.44 eV.", "The polarisations' onsets lie close together: their spread, from where one reaches 1 per μm to where all do, is 0.01 eV.", "Up to 10 eV, the mean ε₂, smoothed, has peaks of 9.9 at 5.7 eV, 5.2 at 6.7 eV and 2.9 at 8.2 eV.", "The order of its spins splits polarisations that the given structure makes alike, so the spread of the onsets is unsure, and the birefringence may owe something to that order.", "The remaining notes are on the crystal's structure and ground state.", "A non-collinear magnetic order, of which none was calculated, is likely to be lower."]}, "run_times": {"this_property": ["HSE06 single point with band energies (30 atoms, 18 k-points, bands at 10 k-points, spin-polarised): 85 s on 16 vCPUs (AMD EPYC).", "r²SCAN+U single point with independent-particle optics, 2 runs (30 atoms, 144 k-points, spin-polarised): 50 s (1 k-point for the optics, 101 empty bands) and 33 min (140 empty bands) on 16 vCPUs (AMD EPYC).", "Together these used 9.5 vCPU-hours."]}}